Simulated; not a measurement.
{"formula": "Rb2AgAs3Se6", "space_group": "P2_1/c", "property": "point defect", "of": {"defect": "As on Ag's site"}, "method": {"name": "r²SCAN+rVV10 supercell at one k-point, searched from several starting structures in PBEsol, corrected for its size, and set against HSE06's band edges", "program": "VASP 6.6.1, with our DFT code for the band edges and the permittivity, and pydefect 0.10.1 for the correction"}, "notes": ["Charges from +4 to 0 were calculated, in a supercell of 96 atoms whose images lie 14.9 Å apart. There, at one mean-value k-point, away from Γ, VASP relaxed 18 defect structures with PBEsol, and then, with r²SCAN+rVV10, the best at each charge that the defect held. A relaxation stops, often at its first step in the second functional, once it is predicted to gain under 4 meV more in the first or 8 meV in the second, and that gain is counted. One that runs out of steps may have up to 50 meV left. The size correction (after Kumagai and Oba) uses a static permittivity of 8.1 to 10.9 by axis.", "Only the nearest neighbours are listed, so longer bonds may be left out.", "The remaining notes are on the crystal's structure and ground state.", "r²SCAN+rVV10 puts Cu's and Ag's filled d levels too high, so such a compound's gap is typically 0.6 to 1.1 eV too narrow, and can close."], "caution": "Some of these results are doubtful; see the notes after them.", "structure": {"cell": {"a": 12.712, "b": 7.702, "c": 18.233, "beta": 128.44}, "sites": [["Rb", "4e", 0.0799, 0.1105, 0.2328], ["Rb", "4e", 0.2763, 0.6299, 0.6104], ["Ag", "4e", 0.0285, 0.0057, 0.425], ["As", "4e", 0.2811, 0.0905, 0.6541], ["As", "4e", 0.3399, 0.5442, 0.3684], ["As", "4e", 0.3898, 0.1613, 0.5065], ["Se", "4e", 0.0858, 0.2358, 0.0505], ["Se", "4e", 0.1578, 0.6783, 0.231], ["Se", "4e", 0.2241, 0.1051, 0.9182], ["Se", "4e", 0.2531, 0.5832, 0.9567], ["Se", "4e", 0.3855, 0.2113, 0.8086], ["Se", "4e", 0.4567, 0.2354, 0.6606]], "relaxed_in": "r²SCAN+rVV10", "starting_structure": "a measured one from the Crystallography Open Database"}, "values": {"host_band_gap_eV": 2.14, "stable_charges": [2, 0], "further_charges_may_be_stable": true, "transition_levels": [{"charges": "+2/0", "above_valence_band_eV": 0.59, "below_conduction_band_eV": 1.55}], "formation_energy_with_fermi_level_at_valence_band_top_eV": {"+2": -0.05, "+1": 0.59, "0": 1.12}, "formation_energy_with_fermi_level_in_mid_gap_eV": 1.12, "growth_for_these_energies": {"favours_the_defect": "most", "chemical_potentials_from_elements_at_0_K_eV": {"As": 0.0, "Ag": -0.2}, "in_equilibrium_with": ["solid RbAs₂Se₃ (structure by analogy)"]}, "opposite_growth": {"chemical_potentials_from_elements_at_0_K_eV": {"As": -0.4, "Ag": -0.17}, "in_equilibrium_with": ["solid AgSe₂ (structure by analogy)", "solid RbAg₃Se₂ from the Materials Project", "solid Rb₃AsSe₄ from the Materials Project"], "adds_to_formation_energy_eV": 0.43}, "capture_of_a_carrier": {"charge_before": 2, "captures": "electron", "zero_phonon_line_eV": 1.5, "relaxation_energy_eV": 0.53, "mean_phonon_energy_meV": 11, "huang_rhys_factor": 47.3, "classical_barrier_to_nonradiative_capture_eV": 0.45, "emission_peak_if_radiative_eV": 0.97, "emission_width_at_300_K_eV": 0.39}}, "ground_state": {"method": "r²SCAN+rVV10", "program": "our DFT code", "energy_above_hull_meV_per_atom": 0, "magnetic_order": "none"}, "notes_on_the_results": {"notes": ["Aligned by the mean electrostatic potential, HSE06's valence-band top lies 0.30 eV below r²SCAN+rVV10's, and its conduction-band bottom 0.27 eV above r²SCAN+rVV10's, whose gap is 1.57 eV with the supercell's settings. Unless it is said below, a deep level stays put while those edges move, so its depth changes by that edge's shift.", "The level (+2/0) takes more than one electron at once, but there the charge +1 lies 0.05 eV higher, so near that a negative U isn't shown.", "At a charge of +2, it has 4 Se at 2.44 to 2.71 Å, where Ag had 4 Se at 2.63 to 2.77 Å, and lies 0.7 Å off the site, and one Se atom has moved 0.8 Å towards the defect's site. At a charge of 0, it has 3 Se at 2.45 to 2.86 Å and 1 As at 2.63 Å, where Ag had 4 Se at 2.63 to 2.77 Å (of which 1 Se is now 3.08 Å away), and lies 0.7 Å off the site.", "At a charge of +2 the defect can capture an electron from the conduction-band bottom, which frees 1.50 eV. The atoms then move, by 14.3 amu^½ Å in mass-weighted distance, and give 0.53 eV to phonons, so the emission peaks at 0.97 eV. Of that relaxation, 0.08 eV is the correction for the cell's size, mostly for the ions' polarisation beyond it. The motion and its forces are only those within the cell. By the forces that set off that motion, the phonons' mean energy is 11 meV, and so the Huang–Rhys factor is 47. That makes the band 0.18 eV wide at half its height in the cold, and 0.39 eV at 300 K. The two states' parabolas cross 0.45 eV up, which is the classical barrier to capture without light. Any error in HSE06's gap passes into these energies. This capture is at the level (+2/+1), 0.64 eV above the valence-band top and 1.50 eV below the conduction-band bottom. That isn't among the levels above, since the state at a charge of +1 misses being stable by 0.05 eV where it comes nearest. In that state, with one unpaired electron and 47% of the atoms' spin on one As and one Se, it has 3 Se at 2.44 to 2.79 Å and 1 As at 2.88 Å, where Ag had 4 Se at 2.63 to 2.77 Å (of which 1 Se is now 2.99 Å away), and lies 0.5 Å off the site. Stiff modes rule the phonons' mean energy, so the Huang–Rhys factor is a lower bound. In our tests in GaN, this method's emission peaks were 0.15 to 0.9 eV too low.", "No run was made at a negative charge, since the search stops where PBEsol shows no level of the defect's own for more electrons, so such a state isn't ruled out.", "With the Fermi level less than 0.03 eV above the valence-band top its energy is below zero, so it would form until it had pushed the Fermi level back."], "on_the_method": {"known_error": "This sort of defect wasn't checked systematically, but donors' levels deeper than 0.1 eV were 0.4 eV from measured ones on average, and anion vacancies' 0.6 eV; formation energies were 0.5 eV off for Schottky and Frenkel pairs, nearly all in halides, and a like calculation of neutral oxygen vacancies was 0.8 eV off."}}, "run_times": {"this_property": ["Our DFT code, r²SCAN single point, 2 runs (48 atoms): 16 s (12 k-points) and 36 s (32 k-points) on 16 vCPUs (Intel Xeon).", "Our DFT code, r²SCAN single point with band energies, 4 runs (48 atoms): from 36 s (18 k-points, bands at 4 k-points) to 1.9 min (12 k-points, bands at 43 k-points) on 16 vCPUs, summing to 4.4 min.", "Our DFT code, HSE06 single point with band energies (48 atoms, 4 k-points, bands at 3 k-points): 3.0 h on 32 vCPUs (Intel Xeon).", "Our DFT code, r²SCAN DFPT Γ-point phonons, permittivity and Born charges with their ground state (48 atoms, 12 k-points, further k-points of its own for the field's response): 9.8 min on 16 vCPUs (Intel Xeon).", "pydefect, finite-size charge corrections, 17 runs: 1 to 3 s each on 4 vCPUs, summing to 37 s.", "Its runs, timed or not, include those on the perfect crystal, and any on an element, but not those behind its hull of competing phases."]}}